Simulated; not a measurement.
{"material": "amorphous InGaZnO₄", "defect": "interstitial O", "method": "These results are calculated by density functional theory, in the hybrid HSE06 unless a key names another functional. The film is modelled by 6 periodic cells, with no surface, which were chosen from 8 for a low energy and a wide gap. First the learned potential PET-MAD-S 1.6 quenched them from the melt at about 60 K/ps, with springs to keep hot anions from pairing. r²SCAN then aged each by keeping whichever of over 100 local disturbances lowered it, and r²SCAN+rVV10 relaxed it to zero stress. Plain r²SCAN then relaxed its atoms once more. Each site is a random hollow of a cell. The film only relaxes about the defect, and isn't melted or annealed with it. The search can move the defect by a bond or more, and to another place at each charge. Our plane-wave PAW DFT code relaxed each charge at fixed volume and spin, first in r²SCAN (500 eV) from distorted starts and from the neighbouring charges' structures, and then in HSE06 (450 eV) from the best of those, at the k-point (¼, ¼, ¼), with Γ too for the band edges. Spin–orbit coupling and zero-point motion are left out. Charged cells have Kumagai and Oba's correction, and vertical levels that of Gake et al., both in our own code, with the film's dielectric constants from perturbation theory in r²SCAN, at Γ in one to three of its cells.", "known_error": "In our tests, mostly on vacancies, H and main-group guests in oxides and nitrides, a site's thermodynamic level in HSE06 moved by 0.05 eV in VASP at the same structures (root mean square), by 0.2 in a cell four times as large, and by 0.2 with 60% more starts, which moved a mean of six sites by 0.1. Most hardly moved, and a few by 1 eV or more. Those starts moved HSE06's vertical levels by 0.4 eV, and formation energies in both HSE06 and r²SCAN by 0.2, apart from two sites in Si₃N₄. Where we compared them, HSE06's gaps of such cells lay from about 1.5 eV under measured ones (SiO₂ and AlN) to about 1 over (Nb₂O₅), so whether a level near an edge is in a real film's gap isn't settled.", "check_against_measurements": "In HSE06, eleven vertical levels in amorphous oxides were 0.9 eV from measured absorption, photoemission and detrapping energies (root mean square), which misses our bar of 0.6, though an absorption also has the attraction that these leave out. The error in a change was 1.2 eV, against 2.1 for predicting none. HSE06's thermodynamic levels in two silicate glasses failed against redox potentials in melts: under 80% of pairs were in order, and changes were worse than predicting none. A melt compensates each charge and these cells don't, and the errors follow the defect's charge, by about 1 eV for each unit.", "definitions": "A level is the Fermi level at which two relaxed charges are equal in energy, whatever barrier lies between them. A vertical level keeps the atoms of its first charge, and has no attraction between electron and hole. Each method's edges are its own highest filled and lowest empty levels of the same cell with nothing added. They can be tail states, and they and the film's own traps can lie on the miscoordinated atoms that a fast quench leaves. U is the level at which a charge gains an electron less that at which it loses one. It is given only at sites where every carrier is on or beside the defect, so its mean needn't be the difference of the mean levels. A carrier counts as spread if under about half of it lies in a sphere of 15 atoms' volume. So small a cell can't hold a shallow, hydrogen-like state. A state with no unpaired electron is spin-restricted. Each method has its own state of each charge, which is the lowest that it found, except that one with a spread carrier has to be 0.7 eV lower to count, and one with a carrier trapped elsewhere 0.5 eV. Charges that weren't tried can be lower, as the film itself can trap further carriers. A bond is any contact within 0.45 Å of the covalent radii's sum that no third atom bridges at over 80°. Formation energies have the Fermi level at the method's own valence edge, and exchange atoms with O₂ molecules. They leave out what the glass itself gained, where undoing the defect shows a gain. An atom's spin or share is that in its Voronoi cell.", "charges_tried": ["+1", "0", "−1", "−2"], "site": "4 of 6", "place_angstrom": [4.32, 3.85, 1.28], "the_host_cells_atoms_by_number_of_bonds_in_r2scan": {"Ga": {"4": 9, "5": 5, "6": 1}, "In": {"5": 5, "6": 10}, "O": {"3": 24, "4": 36}, "Zn": {"4": 11, "5": 4}}, "structure_before_relaxing_made_from_the_r2scan_host": {"lattice_angstrom": [[10.903, -0.011, -0.027], [-0.012, 10.698, -0.102], [-0.027, -0.1, 10.955]], "positions_angstrom": {"Ga1": [5.69, 5.49, 4.15], "Ga2": [9.83, 1.01, 4.79], "Ga3": [9.52, 4.23, 11.1], "Ga4": [4.11, -0.54, 3.29], "Ga5": [3.78, 9.61, 0.17], "Ga6": [2.34, 6.7, 9.95], "Ga7": [9.78, 8.36, 5.24], "Ga8": [8.16, 7.44, -0.08], "Ga9": [10.02, 4.22, 5.88], "Ga10": [1.46, 1.82, 6.13], "Ga11": [1.55, 4.39, 7.52], "Ga12": [-0.01, 6.71, 0.47], "Ga13": [7.14, 2.9, 5.71], "Ga14": [5.01, 8.21, 5.47], "Ga15": [5.27, 1.11, 8.09], "In16": [8.59, 1.51, 8.51], "In17": [2.72, 9.09, 8.07], "In18": [6.26, 4.55, 12.26], "In19": [7.21, 10.22, 10.59], "In20": [3.75, 6.66, 1.92], "In21": [1.58, 0.93, 1.96], "In22": [7.14, 10.53, 5.3], "In23": [9.68, 1.56, 0.81], "In24": [7.26, 4.57, 8.95], "In25": [11.16, 9.44, 10.3], "In26": [0.88, 8.36, 2.6], "In27": [9.12, 5.59, 3.28], "In28": [4.13, 5.8, 7.1], "In29": [4.2, 4.17, -1.23], "In30": [3.87, 2.98, 3.33], "O31": [9.85, 7.59, 10.16], "O32": [3.21, 2.49, 10.66], "O33": [10.76, 5.06, 7.33], "O34": [8.02, 0.63, 1.49], "O35": [9.54, 3.87, 1.92], "O36": [7.96, 1.67, 4.49], "O37": [6.08, 3.6, 10.45], "O38": [9.01, 0.54, 6.68], "O39": [3.69, 0.23, 8.37], "O40": [5.23, 7.38, 3.78], "O41": [9.3, 10.7, 9.89], "O42": [10.69, 9.85, 1.39], "O43": [1.63, 2.57, 7.81], "O44": [3.7, 7.79, 6.78], "O45": [4.45, 4.93, 2.85], "O46": [3.91, 9.66, 4.97], "O47": [2.21, 10.51, 0.02], "O48": [7.72, 8.63, 1.25], "O49": [5.56, 3.63, 4.93], "O50": [2.52, 4.99, 6.0], "O51": [9.61, 8.48, 7.1], "O52": [2.04, 9.99, 3.12], "O53": [8.32, 4.37, 5.25], "O54": [5.74, 2.71, 2.07], "O55": [2.07, 6.73, 3.03], "O56": [0.3, 5.04, -0.19], "O57": [-0.04, 4.95, 4.36], "O58": [3.71, 8.11, 9.82], "O59": [3.05, 5.4, 11.16], "O60": [10.59, 1.43, 3.07], "O61": [8.25, 6.23, 7.98], "O62": [0.65, 8.06, 4.85], "O63": [8.11, 5.48, 10.88], "O64": [6.79, 0.59, 8.94], "O65": [1.24, 7.59, 8.7], "O66": [5.65, 6.68, 0.85], "O67": [0.68, 2.01, 0.3], "O68": [3.73, 1.06, 2.41], "O69": [1.96, 3.17, 2.44], "O70": [5.79, 6.15, 5.9], "O71": [6.55, 8.85, 6.33], "O72": [7.79, 3.18, 7.49], "O73": [5.41, 5.67, 8.77], "O74": [10.7, 2.55, 5.58], "O75": [2.7, 5.26, 8.66], "O76": [1.02, 10.36, 8.58], "O77": [4.71, 2.93, 8.02], "O78": [8.9, 2.84, 10.13], "O79": [7.13, 5.43, 2.98], "O80": [0.73, 0.15, 5.84], "O81": [7.06, 8.27, 9.62], "O82": [9.15, 9.87, 4.26], "O83": [2.93, 2.13, 5.09], "O84": [6.08, 10.27, 3.39], "O85": [8.66, 7.05, 4.75], "O86": [10.09, 7.01, 2.05], "O87": [5.94, 1.32, 6.31], "O88": [4.17, 8.82, 1.79], "O89": [1.47, 7.77, 0.44], "O90": [5.23, 10.69, 0.02], "Zn91": [7.69, 8.19, 7.76], "Zn92": [10.29, 6.86, 8.16], "Zn93": [1.55, 6.1, 4.72], "Zn94": [0.2, 3.35, 3.21], "Zn95": [1.78, 3.77, 0.58], "Zn96": [10.51, 10.23, 7.29], "Zn97": [5.43, 7.18, 9.97], "Zn98": [4.33, 2.7, 6.2], "Zn99": [8.96, 9.74, 2.29], "Zn100": [1.98, 9.57, 5.04], "Zn101": [7.74, 6.07, 6.13], "Zn102": [6.83, 1.35, 2.84], "Zn103": [2.18, 1.23, 9.48], "Zn104": [4.72, 1.74, 0.7], "Zn105": [6.16, 8.3, 2.34], "O106": [4.32, 3.85, 1.28]}}, "gap_in_hse06_ev": 2.78, "gap_in_r2scan_ev": 1.63, "levels": [{"charges": "+1/0", "above_valence_edge_in_hse06_ev": 1.3, "below_conduction_edge_in_hse06_ev": 1.48, "above_valence_edge_in_r2scan_ev": 0.45}, {"charges": "0/−1", "above_valence_edge_in_hse06_ev": 2.17, "below_conduction_edge_in_hse06_ev": 0.62, "above_valence_edge_in_r2scan_ev": 0.87}, {"charges": "−1/−2", "above_valence_edge_in_hse06_ev": 1.14, "below_conduction_edge_in_hse06_ev": 1.64, "above_valence_edge_in_r2scan_ev": 0.44}, {"charges": "0/−2", "above_valence_edge_in_hse06_ev": 1.65, "below_conduction_edge_in_hse06_ev": 1.13, "above_valence_edge_in_r2scan_ev": 0.65}], "vertical_levels": [{"from_charge": "+1", "to_charge": "0", "above_valence_edge_in_hse06_ev": 2.78, "below_conduction_edge_in_hse06_ev": 0.01}, {"from_charge": "−1", "to_charge": "−2", "above_valence_edge_in_hse06_ev": 2.4, "below_conduction_edge_in_hse06_ev": 0.38}], "u_by_charge_in_hse06_ev": {"0": 0.86, "−1": -1.02}, "states_in_hse06": [{"charge": "+1", "unpaired_electrons": 1, "carriers": "on or beside the defect", "lowest_of_the_charges_tried_at_fermi_levels": "below 1.30 eV", "formation_energy_in_hse06_ev": -0.18, "formation_energy_in_r2scan_ev": 0.5, "correction_included_in_hse06_ev": 0.23, "bonds_of_the_added_O": "O at 1.30, Zn at 2.19 Å", "O_atoms_that_moved_over_1.2_angstrom_and_may_have_moved_the_defect": 1, "new_bonds_between_anions": ["O67–O106 at 1.30 Å"], "atoms_with_most_spin": [{"atom": "O106", "spin": 0.57}, {"atom": "O67", "spin": 0.34, "from_the_added_atom_angstrom": 1.3, "bonds": "O at 1.30, In at 2.16, In at 2.38, In at 2.50 Å"}], "other_minima": [{"uncorrected_energy_over_this_in_hse06_ev": 0.15, "unpaired_electrons": 1}, {"uncorrected_energy_over_this_in_hse06_ev": 0.17, "unpaired_electrons": 1}, {"uncorrected_energy_over_this_in_hse06_ev": 0.71, "unpaired_electrons": 1, "carriers": "some trapped elsewhere in the film"}], "unpaired_electrons_tried_in_either_method": [1, 3], "starts": {"HSE06": 4, "r²SCAN": 25}, "largest_force_ev_per_angstrom": 0.043, "relaxed_positions_of_atoms_that_moved_over_0.15_angstrom": {"In21": [1.55, 0.79, 2.07], "In23": [9.36, 1.94, 1.35], "In25": [11.06, 9.61, 10.36], "O41": [9.2, 10.53, 9.67], "O67": [0.2, 1.44, 0.21], "O69": [1.88, 3.02, 2.26], "O78": [8.91, 2.77, 10.32], "Zn94": [0.33, 3.39, 3.35], "Zn95": [1.95, 4.0, 0.59], "Zn102": [6.68, 1.26, 2.86], "Zn103": [2.31, 1.27, 9.26], "O106": [0.69, 2.32, -0.6]}}, {"charge": "0", "unpaired_electrons": 0, "carriers": "on or beside the defect", "lowest_of_the_charges_tried_at_fermi_levels": "above 1.30 eV and below 1.65 eV", "formation_energy_in_hse06_ev": 1.12, "formation_energy_in_r2scan_ev": 0.95, "bonds_of_the_added_O": "Zn at 1.95, Zn at 1.98, In at 2.01 Å", "O_atoms_that_moved_over_1.2_angstrom_and_may_have_moved_the_defect": 4, "new_bonds_between_anions": ["O72–O77 at 1.45 Å"], "other_minima": [{"uncorrected_energy_over_this_in_hse06_ev": 0.33, "unpaired_electrons": 0}], "unpaired_electrons_tried_in_either_method": [0, 2], "starts": {"HSE06": 3, "r²SCAN": 34}, "largest_force_ev_per_angstrom": 0.02, "relaxed_positions_of_atoms_that_moved_over_0.15_angstrom": {"Ga1": [5.51, 5.41, 4.18], "Ga2": [9.82, 1.02, 5.05], "Ga3": [10.47, 3.17, 10.5], "Ga4": [3.97, -0.58, 3.35], "Ga5": [3.78, 9.93, 0.29], "Ga6": [2.18, 6.85, 9.97], "Ga8": [7.88, 7.44, -0.16], "Ga9": [10.11, 4.22, 6.06], "Ga11": [1.36, 4.02, 8.2], "Ga12": [-0.6, 6.5, 0.43], "Ga13": [6.95, 2.8, 5.56], "Ga15": [5.26, 1.18, 7.9], "In18": [6.58, 4.67, 12.31], "In19": [7.36, 10.19, 10.58], "In20": [3.92, 6.73, 1.95], "In21": [1.04, 0.91, 1.86], "In22": [7.21, 10.45, 5.13], "In23": [8.78, 2.19, 2.19], "In24": [7.44, 4.73, 9.09], "In25": [10.94, 9.36, 10.28], "In26": [0.96, 8.25, 2.4], "In27": [9.17, 5.7, 3.4], "In28": [4.07, 5.95, 7.19], "In29": [4.21, 4.42, -1.11], "In30": [3.78, 2.92, 3.09], "O31": [9.63, 7.61, 10.08], "O32": [0.92, 2.72, 9.39], "O33": [10.88, 5.02, 7.5], "O34": [8.02, 0.4, 1.58], "O35": [9.61, 4.04, 2.33], "O37": [6.13, 3.86, 10.45], "O40": [5.03, 7.27, 3.74], "O41": [9.15, 10.44, 9.48], "O43": [2.4, 2.84, 7.26], "O44": [3.81, 7.95, 6.95], "O45": [4.58, 4.76, 2.56], "O46": [3.8, 9.55, 4.97], "O47": [2.21, 10.85, 0.16], "O49": [5.43, 3.56, 4.76], "O50": [3.16, 5.22, 5.49], "O53": [8.31, 4.14, 5.76], "O54": [6.69, 2.67, 1.72], "O55": [1.99, 6.38, 2.7], "O56": [0.28, 4.97, -0.01], "O57": [0.05, 4.94, 4.58], "O58": [3.55, 8.37, 9.96], "O59": [3.11, 5.68, 11.15], "O60": [10.59, 1.52, 3.42], "O62": [0.72, 7.97, 4.67], "O63": [8.25, 5.59, 11.05], "O64": [6.61, 1.05, 9.19], "O66": [5.77, 6.8, 0.81], "O67": [-0.52, 1.94, 0.75], "O68": [4.27, 1.05, 2.55], "O69": [1.86, 3.11, 2.19], "O72": [6.49, 3.51, 7.47], "O73": [5.34, 5.83, 8.84], "O74": [10.7, 2.5, 5.96], "O76": [1.03, 10.36, 8.73], "O77": [5.11, 3.16, 7.75], "O78": [8.98, 3.25, 9.34], "O79": [7.11, 5.49, 3.2], "O81": [6.91, 8.36, 9.53], "O83": [2.78, 2.16, 4.75], "O84": [6.06, 9.94, 3.44], "O85": [8.79, 6.92, 4.98], "O87": [6.12, 1.19, 6.27], "O89": [1.08, 7.67, 0.33], "O90": [5.43, 10.74, 0.23], "Zn94": [0.32, 3.43, 3.36], "Zn95": [1.75, 4.82, 1.3], "Zn96": [10.5, 10.22, 7.44], "Zn97": [5.23, 7.39, 9.95], "Zn98": [3.83, 3.36, 5.96], "Zn101": [7.62, 5.95, 6.18], "Zn102": [6.2, 0.79, 2.28], "Zn103": [2.36, 1.34, 9.61], "Zn104": [5.61, 2.05, -0.06], "O106": [3.78, 2.56, -0.5]}}, {"charge": "−1", "unpaired_electrons": 1, "carriers": "on or beside the defect", "formation_energy_in_hse06_ev": 3.29, "formation_energy_in_r2scan_ev": 1.82, "correction_included_in_hse06_ev": -0.06, "bonds_of_the_added_O": "Zn at 2.06, In at 2.12, Zn at 2.15 Å", "O_atoms_that_moved_over_1.2_angstrom_and_may_have_moved_the_defect": 3, "atoms_with_most_spin": [{"atom": "O106", "spin": 0.82}, {"atom": "O77", "spin": 0.15, "from_the_added_atom_angstrom": 2.7, "bonds": "Ga at 1.87, Zn at 2.02, In at 2.18 Å"}], "other_minima": [{"uncorrected_energy_over_this_in_hse06_ev": -0.08, "unpaired_electrons": 1, "carriers": "some trapped elsewhere in the film"}, {"uncorrected_energy_over_this_in_hse06_ev": 1.32, "unpaired_electrons": 1, "carriers": "some spread over the cell"}, {"uncorrected_energy_over_this_in_hse06_ev": 1.62, "unpaired_electrons": 1, "carriers": "some spread over the cell"}], "unpaired_electrons_tried_in_either_method": [1], "starts": {"HSE06": 4, "r²SCAN": 35}, "largest_force_ev_per_angstrom": 0.048, "relaxed_positions_of_atoms_that_moved_over_0.15_angstrom": {"Ga1": [5.39, 5.38, 4.24], "Ga2": [9.78, 0.97, 5.05], "Ga3": [10.57, 3.13, 10.64], "Ga4": [4.04, -0.67, 3.37], "Ga5": [3.83, 9.91, 0.26], "Ga6": [2.19, 6.81, 9.98], "Ga8": [7.68, 7.36, 0.08], "Ga9": [10.1, 4.22, 6.03], "Ga10": [1.43, 1.83, 5.93], "Ga11": [1.3, 4.04, 8.26], "Ga12": [-0.68, 6.42, 0.46], "Ga15": [5.2, 1.29, 7.96], "In16": [8.48, 1.61, 8.4], "In18": [6.63, 4.59, 12.3], "In19": [7.41, 10.22, 10.45], "In20": [4.13, 6.78, 1.87], "In21": [1.1, 0.84, 1.92], "In23": [8.82, 2.11, 2.2], "In24": [7.58, 4.63, 9.03], "In25": [10.9, 9.26, 10.28], "In26": [1.04, 8.19, 2.39], "In27": [9.13, 5.62, 3.47], "In29": [4.29, 4.42, -1.22], "In30": [3.84, 2.87, 3.2], "O31": [9.56, 7.58, 10.16], "O32": [1.04, 2.74, 9.51], "O33": [10.77, 4.98, 7.56], "O34": [8.07, 0.31, 1.5], "O35": [9.57, 3.99, 2.32], "O37": [6.18, 3.83, 10.4], "O38": [8.89, 0.44, 6.72], "O40": [4.99, 7.26, 3.8], "O41": [9.19, 10.46, 9.37], "O43": [2.16, 2.94, 7.13], "O44": [3.74, 7.86, 6.96], "O45": [4.63, 4.7, 2.54], "O46": [3.8, 9.53, 5.01], "O47": [2.32, 10.92, 0.19], "O48": [7.79, 8.38, 1.56], "O50": [3.33, 5.15, 5.33], "O54": [6.76, 2.6, 1.7], "O55": [2.19, 6.41, 2.68], "O56": [0.36, 4.96, 0.07], "O57": [0.15, 4.93, 4.59], "O58": [3.57, 8.35, 9.93], "O59": [3.21, 5.65, 11.12], "O60": [10.65, 1.52, 3.47], "O62": [0.72, 7.95, 4.67], "O63": [8.31, 5.54, 11.08], "O64": [6.61, 1.05, 9.21], "O66": [5.86, 6.68, 0.59], "O67": [-0.4, 1.87, 0.86], "O68": [4.4, 1.0, 2.66], "O69": [1.95, 3.14, 2.23], "O72": [7.65, 3.25, 7.38], "O74": [10.57, 2.47, 5.99], "O76": [1.01, 10.31, 8.77], "O77": [4.68, 3.08, 7.99], "O78": [9.02, 3.15, 9.67], "O79": [7.02, 5.7, 3.12], "O80": [0.73, 0.12, 6.01], "O83": [2.85, 2.05, 4.82], "O84": [6.14, 9.8, 3.56], "O85": [8.53, 7.23, 4.69], "O86": [10.19, 6.92, 2.2], "O88": [3.96, 8.86, 1.77], "O89": [1.1, 7.64, 0.32], "O90": [5.49, 10.71, 0.25], "Zn93": [1.77, 6.03, 4.58], "Zn94": [0.33, 3.44, 3.29], "Zn95": [1.87, 4.89, 1.36], "Zn96": [10.41, 10.2, 7.51], "Zn97": [5.23, 7.37, 9.78], "Zn98": [3.89, 3.17, 6.13], "Zn99": [9.08, 9.59, 2.3], "Zn102": [6.26, 0.56, 2.27], "Zn104": [5.82, 2.03, -0.04], "Zn105": [6.8, 7.86, 3.13], "O106": [3.87, 2.46, -0.53]}}, {"charge": "−2", "unpaired_electrons": 0, "lowest_of_the_charges_tried_at_fermi_levels": "above 1.65 eV", "formation_energy_in_hse06_ev": 4.43, "formation_energy_in_r2scan_ev": 2.25, "correction_included_in_hse06_ev": 0.17, "bonds_of_the_added_O": "Zn at 1.94, Zn at 2.00, In at 2.04 Å", "O_atoms_that_moved_over_1.2_angstrom_and_may_have_moved_the_defect": 3, "unpaired_electrons_tried_in_either_method": [0], "starts": {"HSE06": 2, "r²SCAN": 20}, "largest_force_ev_per_angstrom": 0.014, "relaxed_positions_of_atoms_that_moved_over_0.15_angstrom": {"Ga1": [5.35, 5.37, 4.24], "Ga2": [9.76, 0.97, 5.04], "Ga3": [10.59, 3.11, 10.6], "Ga4": [4.04, -0.71, 3.39], "Ga5": [3.82, 9.87, 0.29], "Ga6": [2.2, 6.8, 9.97], "Ga8": [7.68, 7.37, 0.09], "Ga9": [10.09, 4.22, 6.02], "Ga10": [1.43, 1.84, 5.88], "Ga11": [1.3, 4.04, 8.24], "Ga12": [-0.67, 6.41, 0.44], "Ga15": [5.18, 1.38, 7.94], "In16": [8.46, 1.61, 8.39], "In18": [6.62, 4.58, 12.29], "In19": [7.37, 10.25, 10.41], "In20": [4.13, 6.75, 1.87], "In21": [1.09, 0.83, 1.92], "In23": [8.8, 2.1, 2.17], "In24": [7.57, 4.63, 9.02], "In25": [10.92, 9.28, 10.28], "In26": [1.04, 8.17, 2.38], "In27": [9.11, 5.62, 3.45], "In29": [4.27, 4.31, -1.23], "In30": [3.82, 2.84, 3.07], "O31": [9.57, 7.6, 10.15], "O32": [1.06, 2.72, 9.47], "O33": [10.77, 4.98, 7.55], "O34": [8.06, 0.29, 1.47], "O35": [9.55, 3.98, 2.31], "O37": [6.22, 3.81, 10.39], "O38": [8.89, 0.44, 6.71], "O40": [4.98, 7.25, 3.81], "O41": [9.16, 10.48, 9.35], "O43": [2.13, 3.03, 7.02], "O44": [3.78, 7.84, 7.02], "O45": [4.61, 4.69, 2.53], "O46": [3.78, 9.49, 5.03], "O47": [2.27, 10.83, 0.19], "O48": [7.8, 8.35, 1.6], "O50": [3.38, 5.19, 5.3], "O54": [6.73, 2.58, 1.73], "O55": [2.18, 6.39, 2.67], "O56": [0.36, 4.95, 0.04], "O57": [0.15, 4.94, 4.58], "O58": [3.58, 8.35, 9.94], "O59": [3.22, 5.67, 11.11], "O60": [10.63, 1.51, 3.44], "O62": [0.71, 7.94, 4.66], "O63": [8.32, 5.55, 11.08], "O64": [6.58, 1.08, 9.2], "O66": [5.87, 6.69, 0.61], "O67": [-0.41, 1.86, 0.83], "O68": [4.4, 0.95, 2.66], "O69": [1.9, 3.12, 2.22], "O72": [7.66, 3.26, 7.36], "O74": [10.56, 2.47, 5.95], "O76": [0.99, 10.3, 8.76], "O77": [4.69, 3.17, 7.85], "O78": [9.05, 3.16, 9.63], "O79": [7.01, 5.68, 3.11], "O83": [2.84, 2.06, 4.75], "O84": [6.14, 9.79, 3.57], "O85": [8.51, 7.23, 4.68], "O86": [10.2, 6.9, 2.19], "O88": [3.95, 8.83, 1.79], "O89": [1.1, 7.64, 0.3], "O90": [5.47, 10.68, 0.25], "Zn93": [1.78, 6.01, 4.56], "Zn94": [0.3, 3.44, 3.29], "Zn95": [1.91, 4.85, 1.3], "Zn96": [10.42, 10.21, 7.5], "Zn97": [5.22, 7.33, 9.8], "Zn98": [3.89, 3.19, 6.03], "Zn99": [9.07, 9.59, 2.29], "Zn100": [1.84, 9.57, 4.97], "Zn102": [6.26, 0.54, 2.27], "Zn103": [2.46, 1.35, 9.72], "Zn104": [5.66, 2.03, 0.01], "Zn105": [6.8, 7.84, 3.15], "O106": [3.82, 2.58, -0.25]}}]}